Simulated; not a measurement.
{"title": "On Ir(111) with an adatom, one Ir atom takes 2 Cl and then 1 PMe₃", "sort": "ligands on a metal's adatom", "process": "A model of a step in thermal atomic layer etching. Materials and reagents are varied systematically, so this pair needn't be a known or workable etch.", "surface": "Ir(111) with an adatom. The reacting atom is the added Ir. It starts with 3 Ir as neighbours.", "notation": "Each energy is that of its equation's right side less the left, so it's negative where energy is released. What isn't in square brackets is a gas. PMe₃ is trimethylphosphine.", "series": [{"series": "On metals with an adatom, a metal atom takes 2 Cl and then 1 PMe₃", "what_changes": "the surface", "here": "Ir(111) with an adatom"}, {"series": "On a face-centred cubic metal's (111) face with an adatom, a metal atom takes 2 Cl and then 1 PMe₃", "what_changes": "the metal", "here": "Ir"}, {"series": "On Ir(111) with an adatom, one Ir atom takes 2 Cl and then one PMe₃ after another", "what_changes": "their number", "here": 1}], "method": {"slab": "The slab was cut from the crystal at r²SCAN+rVV10's lattice, with 3 atomic layers, of which the lowest is held at the bulk's places. One further atom sits where the crystal would go on. For this record DFT relaxed all but the 25 held atoms of the slab's 76 (Ir₇₆), in a periodic cell of 13.55 by 13.55 Å at 60° (1.59 nm²) that is 25 Å high.", "dft": "Plane-wave PAW DFT in our DFT code, with a cutoff of 570 eV (around which the plane waves fade out), a 3×3 mesh of k-points centred on Γ, Gaussian smearing of 0.1 eV and a dipole correction. Each gas is one molecule in a box, at the same cutoff. Structures were converged on r²SCAN+rVV10's own forces, to 0.03 eV/Å unless a doubt says otherwise, by our optimiser, in which a learned potential only chooses the next point. Each energy is then a single point with a search for lower electronic states, magnetic ones included. The values in rev-vdW-DF2 and RPBE are such single points on r²SCAN+rVV10's structures, and not those methods' own minima or saddles. RPBE has no dispersion term, so can put a state that dispersion binds, as it does a large adsorbed molecule, far too high. VASP 6.6.1 repeated r²SCAN+rVV10's single points, with its own PAW datasets and a cutoff of 600 eV.", "search": "Each changed surface was searched with the potential PET-MAD-S 1.6, learned from r²SCAN without spin, with D3(BJ) added, in 144 relaxations from random starts, short hot dynamics and ligands placed anew. The lowest forms were then annealed and ranked again by a second learned potential, for further starts. Only forms in which every ligand is whole and bonded to the reacting atom, and no other metal atom has moved by over 1.6 Å, were counted. Each ligand also had to be no more than 0.3 Å further from the adatom than from the terrace. Molecules' shapes and spins were searched with the learned potential OrbMol-v2. DFT relaxed the lowest one or few of each, and its own lowest is given. A lower form may exist.", "crystal": "The bulk crystal is Ir in the space group Fm-3m, relaxed in r²SCAN+rVV10, with a 21×21×21 mesh of k-points."}, "known_errors": ["This sort of step hasn't been checked against measurements on surfaces.", "A search with twice the effort and another seed led DFT to a form of one of the changed surfaces over 0.1 eV lower in 11 of 46 repeated cases (by up to 1.33 eV). Those repeats were made without any deeper search. On halides, slabs with 1.5 to 2.1 times the atoms changed 12 cases' energies by 0.076 eV on average (2.1% of their mean size), and by at most 0.22. VASP, on the same structures and where it found the same total moments, changed 26 cases' energies by 0.035 eV on average (1.3% of their mean size), and by at most 0.18. A finer k-mesh changed 24 cases' energies by 0.007 eV on average (0.2% of their mean size), and by at most 0.08.", "Molecules and crystals passed our check of the changes between like cases, against measured or tabulated enthalpies, which include the vibrations that these energies lack. r²SCAN+rVV10's mean errors, with their shares of the enthalpies' mean size, were 0.17 eV (5%) for 19 sublimations of halides, 0.10 eV (9%) for 13 gaseous dimers and adducts, 0.31 eV (33%) for 9 gas reactions that each exchange two to four F for Cl (half of it from InF₃ alone) and 0.33 eV (35%) for 4 reactions that form gaseous acetylacetonates. In the first two groups its values mostly lie above the enthalpies. On r²SCAN+rVV10's structures the four shares were 4, 8, 50 and 52% in HSE06-D3(BJ); 11, 10, 39 and 46% in rev-vdW-DF2; 43, 42, 41 and 53% in RPBE; 4, 5, 35 and 24% in ωB97M-V.", "Energies are electronic ones, extrapolated to no smearing, with no zero-point, thermal or entropy terms and no spin–orbit coupling. They hold for this slab and coverage, and the slab's size wasn't varied for this case.", "These are differences between minima. No barrier was calculated, nor any decomposition of the ligands, and each gas is the one written molecule, though some would condense or form larger ones."], "values": [{"quantity": "energy to take up the last ligand", "definition": "[the surface with 2 Cl on its Ir atom] + PMe₃ → [the surface with 2 Cl and 1 PMe₃ on its Ir atom]", "eV": {"r²SCAN+rVV10": -2.73, "rev-vdW-DF2": -2.43, "RPBE": -1.5, "r²SCAN+rVV10 in VASP": null}, "agreement": "The 2 methods with dispersion agree on the sign, and span 0.30 eV, or 11% of r²SCAN+rVV10's value. RPBE, without dispersion, has the same sign as r²SCAN+rVV10."}, {"quantity": "energy for the atom to leave with its ligands", "definition": "[the surface with 2 Cl and 1 PMe₃ on its Ir atom] → [the surface without its Ir atom] + IrCl₂(PMe₃)", "eV": {"r²SCAN+rVV10": 4.18, "rev-vdW-DF2": 3.87, "RPBE": 1.91, "r²SCAN+rVV10 in VASP": null}, "agreement": "The 2 methods with dispersion agree on the sign, and span 0.31 eV, or 7% of r²SCAN+rVV10's value. RPBE, without dispersion, has the same sign as r²SCAN+rVV10."}, {"quantity": "energy of the whole removal from this site", "definition": "[the starting surface] + 2 HCl + PMe₃ → [the surface without its Ir atom] + IrCl₂(PMe₃) + H₂", "eV": {"r²SCAN+rVV10": -1.47, "rev-vdW-DF2": -1.12, "RPBE": -1.15, "r²SCAN+rVV10 in VASP": null}, "agreement": "The 2 methods with dispersion agree on the sign, and span 0.35 eV, or 24% of r²SCAN+rVV10's value. RPBE, without dispersion, has the same sign as r²SCAN+rVV10."}, {"quantity": "energy of the whole removal from the bulk crystal", "definition": "[one Ir atom's share of the bulk crystal] + 2 HCl + PMe₃ → IrCl₂(PMe₃) + H₂", "eV": {"r²SCAN+rVV10": 0.67, "rev-vdW-DF2": 0.86, "RPBE": 0.64}, "agreement": "The 2 methods with dispersion agree on the sign, and span 0.19 eV, or 28% of r²SCAN+rVV10's value. RPBE, without dispersion, has the same sign as r²SCAN+rVV10."}], "notes": ["In the search for the surface with 2 Cl on its Ir atom, DFT met a form 0.14 eV lower in which a ligand was no longer bonded to the reacting atom. That form was passed over, so the state may be metastable.", "In the search for the surface with 2 Cl and 1 PMe₃ on its Ir atom, the learned potential met a form 0.74 eV below its own lowest, in which a ligand was no longer bonded to the reacting atom, and which DFT didn't calculate. That form was passed over, so the state may be metastable.", "In rev-vdW-DF2 the atoms' moments differ much from r²SCAN+rVV10's in the starting surface.", "In RPBE the atoms' moments differ much from r²SCAN+rVV10's in the starting surface.", "VASP gave no energy for the starting surface, the surface with 2 Cl on its Ir atom and the surface with 2 Cl and 1 PMe₃ on its Ir atom. Its calculation crashed, or ran out of time or memory."], "states": {"about": "All of these are r²SCAN+rVV10's, unless a key names another method. An atom's number is its place in the cell, and a bonded neighbour is any atom within about 1.3 times the sum of the covalent radii. Atoms' moments are Hirshfeld's. Where a molecule has no bound empty level, its LUMO is a state of its box. A d band's centre is taken from 10 eV below the Fermi level to 5 eV above. The dipole is the whole cell's, and is positive where its positive end is on top. Numbers differ from state to state. Positions are those of the reacting atom, its ligands and their bonded neighbours, or of the atoms around a vacancy, with the vacuum along +z.", "each": [{"state": "the starting surface", "formula": "Ir₇₆", "bonded_neighbours_Å": {"Ir76": "Ir64 2.47, Ir63 2.47, Ir68 2.47"}, "bonds_that_tie_it_to_the_surface_Å": {"Ir76": [2.47, 2.47, 2.47]}, "bader_charges_e": {"Ir76": -0.07}, "moments_muB": {"cell": 1.5, "Ir76": 0.87}, "work_function_eV": 5.13, "d_band_centres_from_the_fermi_level_eV": {"Ir76": -1.83}, "dipole_e_Å": 0.3, "positions_Å": "Ir63 8.08 4.66 10.39; Ir64 10.90 4.66 10.39; Ir68 9.49 7.10 10.39; Ir76 9.49 5.48 12.26"}, {"state": "the surface with 2 Cl on its Ir atom", "formula": "Ir₇₆Cl₂", "other_starts_relaxed_by_dft_lie_higher_by_eV": [0.0, 0.11], "bonded_neighbours_Å": {"Ir76": "Cl78 2.28, Cl77 2.28, Ir64 2.49, Ir63 2.49, Ir59 2.89"}, "bonds_that_tie_it_to_the_surface_Å": {"Ir76": [2.49, 2.49, 2.89]}, "ligands'_bonds_to_metal_atoms_Å": ["Cl: Cl77–Ir68 2.45, Cl77–Ir76 2.28", "Cl: Cl78–Ir59 2.48, Cl78–Ir76 2.28"], "rise_from_its_starting_place_Å": 0.1, "bader_charges_e": {"Ir76": 0.34, "Cl77": -0.38, "Cl78": -0.39, "sum over the ligands": -0.77}, "work_function_eV": 5.28, "d_band_centres_from_the_fermi_level_eV": {"Ir76": -2.16}, "dipole_e_Å": 0.17}, {"state": "the surface with 2 Cl and 1 PMe₃ on its Ir atom", "formula": "Ir₇₆PC₃H₉Cl₂", "other_starts_relaxed_by_dft_lie_higher_by_eV": [0.04, 0.08], "bonded_neighbours_Å": {"Ir76": "P79 2.26, Ir67 2.48, Ir63 2.48, Ir68 2.56, Cl78 2.61, Cl77 2.61"}, "bonds_that_tie_it_to_the_surface_Å": {"Ir76": [2.48, 2.48, 2.56]}, "ligands'_bonds_to_metal_atoms_Å": ["Cl: Cl77–Ir64 2.44, Cl77–Ir76 2.61", "Cl: Cl78–Ir72 2.44, Cl78–Ir76 2.61", "PMe₃: P79–Ir76 2.26"], "rise_from_its_starting_place_Å": -0.08, "bader_charges_e": {"Ir76": 0.14, "Cl77": -0.45, "Cl78": -0.45, "P79": 1.98, "sum over the ligands": -0.45}, "work_function_eV": 4.53, "d_band_centres_from_the_fermi_level_eV": {"Ir76": -2.13}, "dipole_e_Å": 0.83, "positions_Å": "Ir63 8.11 4.59 10.35; Ir64 10.84 4.71 10.40; Ir67 6.67 7.07 10.35; Ir68 9.63 7.13 10.27; Ir72 8.14 9.38 10.40; Ir76 8.16 6.27 12.17; Cl77 10.42 5.10 12.77; Cl78 8.27 8.81 12.77; P79 7.05 5.62 14.04; C80 7.87 6.14 15.58; C81 5.37 6.28 14.18; C82 6.87 3.83 14.20; H83 7.31 5.81 16.45; H84 7.96 7.23 15.59; H85 8.88 5.72 15.60; H86 4.91 5.99 15.13; H87 4.77 5.90 13.35; H88 5.40 7.37 14.10; H89 6.26 3.45 13.37; H90 7.85 3.36 14.15; H91 6.38 3.57 15.15"}, {"state": "PMe₃", "formula": "PC₃H₉", "bader_charges_e": {"P1": 1.6}}, {"state": "the surface without its Ir atom", "formula": "Ir₇₅", "work_function_eV": 5.44, "dipole_e_Å": 0.0}, {"state": "IrCl₂(PMe₃)", "formula": "IrPC₃H₉Cl₂", "bonded_neighbours_Å": {"Ir1": "P4 2.13, Cl2 2.23, Cl3 2.25"}, "bader_charges_e": {"Ir1": 0.28, "Cl2": -0.49, "Cl3": -0.5, "P4": 2.24}, "moments_muB": {"molecule": 1.0, "Ir1": 0.74, "Cl2": 0.14, "Cl3": 0.13}, "homo_lumo_gap_eV": {"r²SCAN+rVV10": 1.35}, "positions_Å": "Ir1 7.72 8.94 9.14; Cl2 6.28 8.25 7.58; Cl3 8.73 9.87 10.91; P4 9.51 8.03 8.40; C5 10.82 9.23 8.04; C6 10.27 6.88 9.58; C7 9.34 7.07 6.88; H8 11.05 9.79 8.94; H9 11.72 8.71 7.68; H10 10.48 9.92 7.28; H11 9.57 6.07 9.80; H12 10.48 7.41 10.51; H13 11.19 6.47 9.17; H14 10.31 6.65 6.60; H15 8.62 6.26 7.03; H16 8.97 7.71 6.08"}, {"state": "HCl", "formula": "HCl", "bonded_neighbours_Å": {"H1": "Cl2 1.28"}, "bader_charges_e": {"H1": 0.29, "Cl2": -0.29}}, {"state": "H₂", "formula": "H₂", "bonded_neighbours_Å": {"H1": "H2 0.74"}, "bader_charges_e": {"H1": 0.0, "H2": 0.0}}]}, "run_times": ["r²SCAN+rVV10 relaxation in our DFT code, with the learned potential PET-MAD choosing the steps, 8 runs (76 to 91 atoms): 587 to 2,391 s each on 32 vCPUs (AMD EPYC, Intel Xeon).", "r²SCAN+rVV10 single point in our DFT code, with a search for lower electronic states, 8 runs (76 to 91 atoms): 782 to 1,916 s each on 32 vCPUs (AMD EPYC, Intel Xeon).", "rev-vdW-DF2 single point in our DFT code, with a search for lower electronic states, 2 runs (76 to 91 atoms): 478 to 1,681 s each on 32 vCPUs (AMD EPYC, Intel Xeon).", "RPBE single point in our DFT code, with a search for lower electronic states (76 atoms): 606 s on 32 vCPUs (Intel Xeon).", "search for low forms with the learned potential PET-MAD and D3(BJ), 4 runs (75 to 91 atoms): 752 to 1,836 s each on 16 vCPUs (AMD EPYC, Intel Xeon).", "anneals by molecular dynamics, and relaxations with a learned potential, and not DFT, 3 runs (75 to 91 atoms): 46 to 104 s each on one shared H100.", "rev-vdW-DF2 single point in our DFT code, with a search for lower electronic states, 2 runs (75 to 78 atoms): 923 to 1,126 s each on 16 vCPUs (AMD EPYC).", "RPBE single point in our DFT code, with a search for lower electronic states, 3 runs (75 to 91 atoms): 680 to 842 s each on 16 vCPUs (AMD EPYC).", "a run of our DFT code that needed more memory (91 atoms): 1,591 s on 16 vCPUs (Intel Xeon).", "search for a molecule's low forms with the learned potential OrbMol-v2, 4 runs (2 to 16 atoms): 9 to 49 s each on 8 vCPUs (AMD EPYC, Intel Xeon).", "r²SCAN+rVV10 relaxation of a molecule in our DFT code, with the learned potential OrbMol-v2 choosing the steps, 4 runs (2 to 16 atoms): 10 to 142 s each on 16 vCPUs (AMD EPYC).", "r²SCAN+rVV10 single point of a molecule in our DFT code, with a search for lower electronic states, 3 runs (2 to 13 atoms): 37 to 38 s each on 8 vCPUs (AMD EPYC).", "rev-vdW-DF2 single point of a molecule in our DFT code, with a search for lower electronic states, 3 runs (2 to 13 atoms): 16 to 22 s each on 8 vCPUs (AMD EPYC).", "RPBE single point of a molecule in our DFT code, with a search for lower electronic states, 3 runs (2 to 13 atoms): 8 to 13 s each on 8 vCPUs (AMD EPYC).", "r²SCAN+rVV10 relaxation in our DFT code, with the learned potential PET-MAD choosing the steps (75 atoms): 229 s on 16 vCPUs (AMD EPYC).", "r²SCAN+rVV10 single point in our DFT code, with a search for lower electronic states (75 atoms): 2,100 s on 16 vCPUs (AMD EPYC).", "r²SCAN+rVV10 single point of a molecule in our DFT code, with a search for lower electronic states (16 atoms): 95 s on 16 vCPUs (AMD EPYC).", "rev-vdW-DF2 single point of a molecule in our DFT code, with a search for lower electronic states (16 atoms): 52 s on 16 vCPUs (AMD EPYC).", "RPBE single point of a molecule in our DFT code, with a search for lower electronic states (16 atoms): 38 s on 16 vCPUs (AMD EPYC).", "r²SCAN+rVV10 single point of the bulk crystal in our DFT code, with a search for lower electronic states (1 atoms): 9 s on 16 vCPUs (AMD EPYC).", "rev-vdW-DF2 single point of the bulk crystal in our DFT code, with a search for lower electronic states (1 atoms): 8 s on 16 vCPUs (AMD EPYC).", "RPBE single point of the bulk crystal in our DFT code, with a search for lower electronic states (1 atoms): 6 s on 16 vCPUs (AMD EPYC)."]}